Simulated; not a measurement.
{"formula": "Ba4IrAg2", "space_group": "C2/m", "property": "relaxed structure and formation energy", "method": {"name": "r²SCAN", "program": "our DFT code", "known_error": "On alloys and other crystals with few anions or none in our tests, it missed measured formation enthalpies by 0.05 eV per atom and volumes by 1.5% on average. Its competing phases and elements may have used any of our builds. Put on one zero, their energies agreed within 0.13 meV per atom in nine of ten, but about one magnetic run in fifty ended in another state."}, "notes": ["A learned potential took the relaxation's first steps, and DFT finished it. No distortion of lower symmetry was looked for, except any that an order of spins or orbitals brings, so the crystal may be unstable against one.", "The values with spin–orbit coupling rest on a further run, with no atom moved. All the others leave it out. In our tests on six compounds, our DFT code and VASP differed by 0.01 eV per atom on average in the coupling's effect on the formation energy.", "The hull is built from a list of measured and predicted phases of these elements, in the same method. Most of those were relaxed by a learned potential and then loosely by DFT, which in a few left the potential's cell as it was.", "In our tests the cohesive energies of 22 transition metals missed by 0.4 eV per atom on average, and a compound carries its elements' errors in proportion.", "The states at the Fermi level are averaged over about 0.1 eV.", "A label such as Ba1 counts that element's sites, in the structure's order.", "The formation energy is relative to bcc Ba, fcc Ir and fcc Ag.", "Our list of phases has no other structure of this formula, so none was compared."], "structure": {"cell": {"a": 16.833, "b": 4.708, "c": 7.007, "beta": 101.44}, "sites": [["Ba", "4i", 0.1466, 0, 0.8165], ["Ba", "4i", 0.4202, 0, 0.7436], ["Ir", "2a", 0, 0, 0], ["Ag", "4i", 0.2402, 0, 0.3803]], "relaxed_in": "r²SCAN", "before_relaxation": {"source": "a calculated one from the Alexandria database", "space_group": "C2/m", "cell": {"a": 17.01, "b": 4.782, "c": 6.978, "beta": 101.57}, "sites": [["Ba", "4i", 0.1496, 0, 0.8219], ["Ba", "4i", 0.4219, 0, 0.7369], ["Ir", "2a", 0, 0, 0], ["Ag", "4i", 0.2385, 0, 0.3762]]}}, "values": {"formation_energy_eV_per_atom": -0.221, "energy_above_hull_meV_per_atom": 43, "cohesive_energy_eV_per_atom": 3.22, "band_gap_eV": 0.0, "states_at_fermi_level_per_eV_per_atom": 0.49, "unenhanced_sommerfeld_coefficient_mJ_per_K2_per_mol_of_atoms": 1.17, "density_g_per_cm3": 5.84, "volume_Å3_per_atom": 38.88, "magnetic_order": "none", "formation_energy_with_spin_orbit_eV_per_atom": -0.201, "band_gap_with_spin_orbit_eV": 0.0, "states_at_fermi_level_with_spin_orbit_per_eV_per_atom": 0.5, "dimensions_of_bonding": 3, "is_polar": false, "nearest_neighbours_Å": {"Ag–Ag": 2.87, "Ba–Ir": 3.0}, "neighbours": {"Ba1": "1 Ir at 3.00 Å and 3 Ag (2 at 3.48 and 1 at 3.71 Å)", "Ba2": "2 Ir at 3.10 Å (99° apart) and 3 Ag (1 at 3.55 and 2 at 3.56 Å)", "Ir": "6 Ba (2 at 3.00 and 4 at 3.10 Å) [octahedron, angles 81 to 99°]", "Ag": "2 Ag at 2.87 Å (110° apart) and 6 Ba at 3.48 to 3.71 Å"}, "lowest_mixture_of_other_formulas": [{"formula": "BaAg", "space_group": "Pnma", "share_of_atoms": 0.571, "formation_energy_eV_per_atom": -0.267, "structure_is_from": "the Materials Project"}, {"formula": "Ba8Ir7", "space_group": "P-6m2", "share_of_atoms": 0.214, "formation_energy_eV_per_atom": -0.312, "structure_is_from": "our own calculations"}, {"formula": "Ba4Ir", "space_group": "Cmmm", "share_of_atoms": 0.214, "formation_energy_eV_per_atom": -0.211, "structure_is_from": "OQMD"}], "energy_above_that_mixture_meV_per_atom": 43}, "notes_on_the_results": {"notes": ["No lower state came from starting with parallel spins."]}, "run_times": {"relaxation_and_ground_state": ["The learned potential PET-MAD, first guess at the structure, which DFT may not use (7 atoms): 21 s on 4 vCPUs (AMD EPYC).", "Our DFT code, r²SCAN single point, 4 runs (7 atoms): from 11 s (135 k-points, light settings) to 28 s (48 k-points, spin-polarised) on 4 vCPUs (AMD EPYC), summing to 83 s.", "Our DFT code, r²SCAN relaxation, 2 runs (7 atoms): 16 s (160 k-points, 6 steps) and 23 s (360 k-points, 4 steps) on 16 vCPUs (AMD EPYC).", "Our DFT code, r²SCAN single point with band energies (7 atoms, 196 k-points, bands at 241 k-points): 18 s on 16 vCPUs (AMD EPYC).", "Our DFT code, r²SCAN single point with density of states (7 atoms, 72 k-points, 576-point k-mesh for the density of states): 12 s on 16 vCPUs (AMD EPYC).", "Our DFT code, r²SCAN+SOC single point with density of states (7 atoms, 72 k-points, 576-point k-mesh for the density of states): 43 s on 16 vCPUs (AMD EPYC).", "Together these used 37 vCPU-minutes."]}}